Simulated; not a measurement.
{"formula": "Y2ZrAs3", "space_group": "I4/mmm", "property": "Bader charges", "method": {"name": "r²SCAN, with Bader's analysis of the density", "program": "our DFT code", "known_error": "In our tests on over 100 crystals, our DFT code's and VASP's mean charges of an element differed by 0.01 e in the median, and by about 0.3 e at most, in perchlorates, where our DFT code's match a calculation with all the electrons."}, "notes": ["Sites are numbered by element in the order of the structure's list, and are given only where an element's atoms differ by 0.05 e or more.", "A Bader charge is not an oxidation state: in a salt it's usually smaller, and in an alloy it also counts how the atoms share the space.", "Our own script averages the atoms' charges, and gives any maximum of the density on a bond between two like atoms of a non-metal or metalloid to those atoms.", "Electrons between the atoms, as in an electride, count as an atom's unless the density has a maximum there."], "values": {"mean_charges_e": {"Y": 1.77, "Zr": 1.76, "As": -1.77}, "charges_of_unlike_sites_e": {"As1": -1.7, "As2": -1.8}, "mean_basin_volumes_Å3": {"Y": 15.1, "Zr": 15.5, "As": 30.8}}, "structure": {"cell": {"a": 4.026, "c": 17.024}, "sites": [["Y", "4e", 0, 0, 0.3333], ["Zr", "2a", 0, 0, 0], ["As", "2b", 0, 0, 0.5], ["As", "4e", 0, 0, 0.162]], "relaxed_in": "r²SCAN", "starting_structure": "a calculated one from the Alexandria database"}, "ground_state": {"method": "r²SCAN", "program": "our DFT code", "energy_above_hull_meV_per_atom": 42, "magnetic_order": "none"}, "run_times": {"this_property": ["Our DFT code, r²SCAN single point with Bader charges (6 atoms, 576 k-points): 13 s on 4 vCPUs (AMD EPYC)."]}}